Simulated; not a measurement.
{"formula": "Sc5Pd4Pt", "space_group": "P4/mmm", "property": "optical response and colour of a metal", "method": {"name": "r²SCAN", "program": "dft", "known_error": "In our tests on 21 metals, its reflectance near 633 nm missed the measured one by 4 percentage points in the median, but by 19 to 28 in copper, TiN and AuAl₂, and in an earlier test by 38 in VN."}, "notes": ["The spectrum is that of independent particles, without local fields or spin–orbit coupling. The free electrons' damping isn't calculated, but taken as 0.1 eV. The transitions between bands are smeared by 0.1 eV, and their lifetimes, which would smooth peaks and dips, are left out.", "A reflectance is a flat surface's at normal incidence, and the colour is that of its mirror reflection in daylight. They and ε are means over polarisations. The film is free-standing and has that mean ε, and the sunlight is AM1.5G. The sphere is far smaller than the wavelength, and a value for a range is a mean over photon energy. The dip is the lowest clear local minimum from 390 to 750 nm, and its place is only rough.", "The lowest plasmon is taken as the first energy at which ε₁ rises through zero with an ε₂ under 2, or under 5 if that zero is sharp. The strongest peak of energy loss can lie far higher. Over 8 eV ε₁ often grazes zero, so the plasmon can be many eV wide, and another zero could have counted. Its energy hasn't been tested against measurement."], "structure": {"cell": {"a": 3.296, "c": 16.424}, "sites": [["Sc", "1a", 0, 0, 0], ["Sc", "2g", 0, 0, 0.2005], ["Sc", "2g", 0, 0, 0.4016], ["Pd", "2h", 0.5, 0.5, 0.1004], ["Pd", "2h", 0.5, 0.5, 0.3008], ["Pt", "1d", 0.5, 0.5, 0.5]], "relaxed_in": "r²SCAN", "starting_structure": "a calculated one from the Alexandria database"}, "values": {"unscreened_plasma_energy_of_free_electrons_eV": 6.34, "least_unscreened_plasma_energy_over_polarisations_eV": 5.86, "polarisation_of_plasmon_and_onset": "across c", "lowest_plasmon_eV": 10.81, "interband_onset_eV": null, "reflectance_percent": {"450 nm": 20, "550 nm": 42, "633 nm": 60, "650 nm": 63}, "permittivity_at_633_nm": {"ε1": -5.3, "ε2": 5.4}, "dip_in_reflectance": {"wavelength_nm": 440, "reflectance_percent": 18}, "interband_ε2": {"0.5 eV": 9.2, "0.75 eV": 8.0, "1 eV": 15, "1.25 eV": 9.1, "1.5 eV": 6.8, "2 eV": 4.8, "3 eV": 3.8, "5 eV": 15}, "plasmonic_quality_−ε1/ε2_at_633_nm": 0.98, "colour_CIELAB": {"L*": 72, "a*": 6, "b*": 30, "C*": 30}, "sunlight_absorbed_by_an_opaque_piece_percent": 37, "daylight_through_a_10_nm_film_percent": 58, "width_of_hyperbolic_range_eV": 0.0, "absorption_of_a_small_sphere_in_water_um2_per_um3": {"400 to 700 nm": 32, "700 to 1350 nm": 6.0}, "mean_interband_ε2_from_800_to_2500_nm": 9.6}, "ground_state": {"method": "r²SCAN", "program": "dft", "energy_above_hull_meV_per_atom": 8, "magnetic_order": "none"}, "notes_on_the_results": {"notes": ["The free electrons' plasma energy is 6.34 eV (6.6 across c and 5.9 along c). The plasmon is given for light polarised across c, where the crystal conducts best. That polarisation's ε₁ first rises through zero at 2.59 eV, but with an ε₂ of 4.4 that is too damped to count as a plasmon. With such a loss a zero counts only if its width is under a fifth of its energy, and this one's width is 1.29 eV. The lowest zero that is sharp, or has little loss, is the plasmon at 10.81 eV.", "Up to 8 eV, the mean ε₂ of the transitions between bands has local peaks of 15 at 1.0 eV and 19 at 4.7 eV. For light polarised across c, the ε₂ of the transitions between bands is already over 1 at 0.3 eV, the lowest energy that is looked at, so no onset is given. A clear window, in which it stays under 1 just above the plasmon, is looked for only where the plasmon lies under 5 eV.", "Between 0.5 and 5 eV, a small sphere of it in water absorbs with its most prominent peak at 2.12 eV, where its cross-section for each volume is 43 μm² per μm³ and ε is −2.9 + 5.2i for the polarisation that absorbs most. The sphere's plasmon needs ε₁ near −3.5 and a small ε₂."]}, "run_times": {"this_property": ["r²SCAN single point with independent-particle optics (10 atoms, 507 k-points, 181 bands, k·p interpolation between the k-points): 2.3 min on 4 vCPUs (AMD EPYC)."]}}